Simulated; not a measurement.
{"material": "Rh(001) on HfSi₂(101) (C49 structure)", "family": "metal films on ceramics with which they would react", "design": {"metal": "Rh(001)", "substrate": "HfSi2(101)"}, "interface": "Rh(001) on HfSi₂(101) (C49 structure)", "metal_structure": "fcc", "model": "A clean film on a clean face, at 0 K. It is strained to a common cell with at least six of its atoms to a layer, and never to a smaller one or a multiple of that, even where the two lattices match, so it usually meets the face at many different sites. The work of adhesion is the work to part them, or twice the metal's surface energy if that is less. The contact angle follows from it by the Young–Dupré equation.", "method": "r²SCAN+rVV10 with PAW at 450 eV, in the DFT code. The learned potential PET-MAD searched for the face's reconstruction and the film's placing, and DFT relaxed the lowest that it found, with the ceramic's lower half held and the film's outer layers rigid. There is no dipole correction. Each material's crystal and surface energy, and an insulator's band edges, were calculated once beforehand, and aren't among this design's timed runs.", "check_against_measurements": {"summary": "This method failed its check. On 45 pairs that would react, changes in the work of adhesion were 1.3 J/m² from those of liquid drops, mostly read at second hand, where 0.45 was allowed and predicting none gives 0.94. Under half of the large changes had the right sign. The drops' works were divided by 0.78, for temperature. A real drop lies on the products of its reaction, while this film lies on the unreacted crystal. The angle was not scored, and the height and any barrier are unchecked.", "properties": {}}, "known_limit": "The work to part is the strained film's, while the metal's surface energy is the unstrained one. The contact angle, the cap on the work of adhesion and any interface energy therefore mix the two, and may be biased where the strain changes the film's area by over 5%, as it does in this cell. The size of that bias wasn't calculated.", "work_of_adhesion_J_per_m2": 4.95, "work_to_part_J_per_m2": 4.95, "work_to_part_before_sides_relax_J_per_m2": 6.11, "work_to_part_by_PET_MAD_J_per_m2": 4.3, "contact_angle_degrees": 53, "metal_surface_energy_J_per_m2": 3.08, "ceramic_surface_energy_mean_of_both_faces_J_per_m2": 1.95, "first_layer_above_highest_ceramic_atom_angstrom": 1.37, "first_layer_to_nearest_ceramic_atom": {"Rh–Hf": {"least_angstrom": 2.53, "mean_angstrom": 2.9}, "Rh–Si": {"least_angstrom": 2.26, "mean_angstrom": 2.37}}, "in_the_top_angstrom_of_a_cell_of_the_bare_face": "4 Si and 2 Hf", "area_angstrom2": 149.7, "film_principal_strains": [-0.014, -0.0382], "angle_as_laid_between_film_shortest_in_plane_bond_and_face_shortest_repeat_degrees": 0.0, "k_mesh": [5, 1, 1], "crystals": ["HfSi₂ is indexed in Cmcm, with a = 3.652 Å, b = 14.527 Å, c = 3.636 Å, as DFT relaxed it. It started from the Crystallography Open Database's entry 1538646, which PET-MAD relaxed first."], "structure_relaxed_by_PET_MAD": {"cell_angstrom": [[5.153, 0.0, 0.0], [0.0, 29.054, 0.0], [0.0, 0.0, 26.43]], "elements": ["Hf", "Hf", "Hf", "Hf", "Si", "Si", "Si", "Si", "Si", "Si", "Si", "Si", "Hf", "Hf", "Si", "Si", "Si", "Si", "Hf", "Hf", "Si", "Si", "Si", "Si", "Hf", "Hf", "Hf", "Hf", "Si", "Si", "Si", "Si", "Si", "Si", "Si", "Si", "Hf", "Hf", "Hf", "Hf", "Si", "Si", "Si", "Si", "Si", "Si", "Si", "Si", "Hf", "Hf", "Hf", "Hf", "Si", "Si", "Si", "Si", "Si", "Si", "Si", "Si", "Hf", "Hf", "Hf", "Hf", "Si", "Si", "Si", "Si", "Si", "Si", "Si", "Si", "Hf", "Hf", "Si", "Si", "Si", "Si", "Hf", "Hf", "Si", "Si", "Si", "Si", "Rh", "Rh", "Rh", "Rh", "Rh", "Rh", "Rh", "Rh", "Rh", "Rh", "Rh", "Rh", "Rh", "Rh", "Rh", "Rh", "Rh", "Rh", "Rh", "Rh", "Rh", "Rh", "Rh", "Rh", "Rh", "Rh", "Rh", "Rh", "Rh", "Rh", "Rh", "Rh", "Rh", "Rh", "Rh", "Rh", "Rh", "Rh", "Rh", "Rh", "Rh", "Rh", "Rh", "Rh", "Rh", "Rh", "Rh", "Rh", "Rh", "Rh", "Rh", "Rh", "Rh", "Rh", "Rh", "Rh", "Rh", "Rh", "Rh", "Rh", "Rh", "Rh", "Rh", "Rh", "Rh", "Rh", "Rh", "Rh", "Rh", "Rh", "Rh", "Rh", "Rh", "Rh", "Rh", "Rh", "Rh", "Rh", "Rh", "Rh", "Rh", "Rh", "Rh", "Rh", "Rh", "Rh", "Rh", "Rh"], "positions_angstrom": [[0.655, 8.735, 5.807], [0.655, 23.262, 5.807], [3.231, 13.056, 5.807], [3.231, 27.582, 5.807], [0.662, 13.846, 5.5], [0.662, 28.373, 5.5], [3.239, 7.946, 5.5], [3.239, 22.472, 5.5], [0.725, 3.735, 5.818], [0.725, 18.261, 5.818], [3.301, 3.53, 5.82], [3.301, 18.056, 5.82], [1.899, 1.503, 6.955], [1.899, 16.03, 6.955], [1.894, 6.382, 6.636], [1.894, 20.909, 6.636], [1.949, 10.889, 6.901], [1.949, 25.416, 6.901], [4.474, 5.761, 6.955], [4.474, 20.288, 6.955], [4.47, 0.881, 6.636], [4.47, 15.408, 6.636], [4.525, 10.902, 6.9], [4.525, 25.428, 6.9], [3.26, 8.751, 8.207], [3.26, 23.278, 8.207], [0.684, 13.039, 8.206], [0.684, 27.566, 8.206], [3.286, 13.832, 8.241], [3.286, 28.358, 8.241], [0.71, 7.957, 8.241], [0.71, 22.484, 8.241], [3.227, 3.634, 8.236], [3.227, 18.161, 8.236], [0.65, 3.629, 8.235], [0.65, 18.156, 8.235], [4.534, 1.532, 9.508], [4.534, 16.059, 9.508], [1.958, 5.732, 9.508], [1.958, 20.258, 9.508], [4.534, 6.486, 9.508], [4.534, 21.013, 9.508], [1.958, 0.777, 9.508], [1.958, 15.304, 9.508], [4.534, 10.891, 9.508], [4.534, 25.418, 9.508], [1.958, 10.899, 9.508], [1.958, 25.426, 9.508], [0.636, 8.742, 10.865], [0.645, 23.313, 10.832], [3.219, 13.071, 10.817], [3.227, 27.549, 10.831], [0.598, 13.953, 10.772], [0.652, 28.274, 10.697], [3.198, 7.913, 10.751], [3.201, 22.465, 10.742], [0.66, 3.621, 10.898], [0.633, 18.184, 10.939], [3.252, 3.619, 10.917], [3.213, 18.179, 10.934], [1.955, 1.397, 11.983], [1.911, 16.026, 12.262], [4.53, 5.723, 12.238], [4.473, 20.407, 12.141], [1.94, 6.461, 12.222], [1.844, 21.197, 12.27], [4.526, 0.692, 11.981], [4.459, 15.286, 12.579], [1.962, 10.908, 12.003], [1.954, 25.452, 12.146], [4.523, 10.951, 12.176], [4.524, 25.457, 12.096], [3.258, 8.79, 13.16], [3.261, 23.353, 13.166], [3.266, 13.189, 13.598], [3.171, 28.547, 13.608], [3.255, 3.232, 13.403], [3.224, 18.326, 13.422], [0.743, 13.043, 13.146], [0.652, 27.549, 13.177], [0.631, 8.062, 13.635], [0.658, 23.554, 13.644], [0.722, 3.33, 13.35], [0.637, 18.328, 13.425], [4.668, 30.422, 14.142], [4.507, 27.744, 15.354], [4.52, 25.104, 14.96], [4.545, 22.213, 15.116], [4.519, 19.599, 15.064], [4.496, 16.75, 14.54], [4.599, 14.291, 15.167], [4.497, 11.563, 14.781], [4.541, 9.151, 15.372], [4.588, 6.58, 15.1], [4.554, 33.07, 15.12], [7.199, 30.328, 15.003], [7.095, 27.713, 15.399], [7.116, 25.225, 14.704], [7.12, 22.486, 15.264], [7.096, 20.056, 14.325], [7.079, 17.236, 15.089], [7.15, 14.645, 14.98], [7.093, 11.815, 15.143], [7.096, 9.181, 15.303], [7.23, 6.444, 14.551], [7.125, 32.996, 15.211], [5.822, 31.647, 17.051], [5.812, 29.068, 17.12], [5.812, 26.302, 17.128], [5.809, 23.732, 17.072], [5.834, 21.014, 17.094], [5.814, 18.424, 17.076], [5.823, 15.806, 17.062], [5.842, 13.156, 17.087], [5.817, 10.569, 17.135], [5.834, 7.834, 17.149], [5.83, 5.271, 17.097], [3.262, 31.653, 17.057], [3.246, 29.088, 17.151], [3.237, 26.294, 17.104], [3.255, 23.722, 17.066], [3.246, 21.028, 17.09], [3.24, 18.427, 17.071], [3.256, 15.814, 17.078], [3.255, 13.148, 17.072], [3.248, 10.54, 17.157], [3.235, 7.838, 17.116], [3.248, 5.267, 17.101], [4.533, 30.324, 19.036], [4.533, 27.683, 19.036], [4.533, 25.042, 19.036], [4.533, 22.401, 19.036], [4.533, 19.76, 19.036], [4.533, 17.118, 19.036], [4.533, 14.477, 19.036], [4.533, 11.836, 19.036], [4.533, 9.195, 19.036], [4.533, 6.554, 19.036], [4.533, 32.966, 19.036], [7.11, 30.324, 19.036], [7.11, 27.683, 19.036], [7.11, 25.042, 19.036], [7.11, 22.401, 19.036], [7.11, 19.76, 19.036], [7.11, 17.118, 19.036], [7.11, 14.477, 19.036], [7.11, 11.836, 19.036], [7.11, 9.195, 19.036], [7.11, 6.554, 19.036], [7.11, 32.966, 19.036], [5.822, 31.645, 20.93], [5.822, 29.004, 20.93], [5.822, 26.363, 20.93], [5.822, 23.721, 20.93], [5.822, 21.08, 20.93], [5.822, 18.439, 20.93], [5.822, 15.798, 20.93], [5.822, 13.156, 20.93], [5.822, 10.515, 20.93], [5.822, 7.874, 20.93], [5.822, 5.233, 20.93], [3.245, 31.645, 20.93], [3.245, 29.004, 20.93], [3.245, 26.363, 20.93], [3.245, 23.721, 20.93], [3.245, 21.08, 20.93], [3.245, 18.439, 20.93], [3.245, 15.798, 20.93], [3.245, 13.156, 20.93], [3.245, 10.515, 20.93], [3.245, 7.874, 20.93], [3.245, 5.233, 20.93]]}, "structure_relaxed_by_DFT": {"cell_angstrom": [[5.153, 0.0, 0.0], [0.0, 29.054, 0.0], [0.0, 0.0, 26.43]], "elements": ["Hf", "Hf", "Hf", "Hf", "Si", "Si", "Si", "Si", "Si", "Si", "Si", "Si", "Hf", "Hf", "Si", "Si", "Si", "Si", "Hf", "Hf", "Si", "Si", "Si", "Si", "Hf", "Hf", "Hf", "Hf", "Si", "Si", "Si", "Si", "Si", "Si", "Si", "Si", "Hf", "Hf", "Hf", "Hf", "Si", "Si", "Si", "Si", "Si", "Si", "Si", "Si", "Hf", "Hf", "Hf", "Hf", "Si", "Si", "Si", "Si", "Si", "Si", "Si", "Si", "Hf", "Hf", "Hf", "Hf", "Si", "Si", "Si", "Si", "Si", "Si", "Si", "Si", "Hf", "Hf", "Si", "Si", "Si", "Si", "Hf", "Hf", "Si", "Si", "Si", "Si", "Rh", "Rh", "Rh", "Rh", "Rh", "Rh", "Rh", "Rh", "Rh", "Rh", "Rh", "Rh", "Rh", "Rh", "Rh", "Rh", "Rh", "Rh", "Rh", "Rh", "Rh", "Rh", "Rh", "Rh", "Rh", "Rh", "Rh", "Rh", "Rh", "Rh", "Rh", "Rh", "Rh", "Rh", "Rh", "Rh", "Rh", "Rh", "Rh", "Rh", "Rh", "Rh", "Rh", "Rh", "Rh", "Rh", "Rh", "Rh", "Rh", "Rh", "Rh", "Rh", "Rh", "Rh", "Rh", "Rh", "Rh", "Rh", "Rh", "Rh", "Rh", "Rh", "Rh", "Rh", "Rh", "Rh", "Rh", "Rh", "Rh", "Rh", "Rh", "Rh", "Rh", "Rh", "Rh", "Rh", "Rh", "Rh", "Rh", "Rh", "Rh", "Rh", "Rh", "Rh", "Rh", "Rh", "Rh", "Rh"], "positions_angstrom": [[0.655, 8.735, 5.807], [0.655, 23.262, 5.807], [3.231, 13.056, 5.807], [3.231, 27.582, 5.807], [0.662, 13.846, 5.5], [0.662, 28.373, 5.5], [3.239, 7.946, 5.5], [3.239, 22.472, 5.5], [0.725, 3.735, 5.818], [0.725, 18.261, 5.818], [3.301, 3.53, 5.82], [3.301, 18.056, 5.82], [1.899, 1.503, 6.955], [1.899, 16.03, 6.955], [1.894, 6.382, 6.636], [1.894, 20.909, 6.636], [1.949, 10.889, 6.901], [1.949, 25.416, 6.901], [4.474, 5.761, 6.955], [4.474, 20.288, 6.955], [4.47, 0.881, 6.636], [4.47, 15.408, 6.636], [4.525, 10.902, 6.9], [4.525, 25.428, 6.9], [3.26, 8.751, 8.207], [3.26, 23.278, 8.207], [0.684, 13.039, 8.206], [0.684, 27.566, 8.206], [3.286, 13.832, 8.241], [3.286, 28.358, 8.241], [0.71, 7.957, 8.241], [0.71, 22.484, 8.241], [3.227, 3.634, 8.236], [3.227, 18.161, 8.236], [0.65, 3.629, 8.235], [0.65, 18.156, 8.235], [4.534, 1.532, 9.508], [4.534, 16.059, 9.508], [1.958, 5.732, 9.508], [1.958, 20.258, 9.508], [4.534, 6.486, 9.508], [4.534, 21.013, 9.508], [1.958, 0.777, 9.508], [1.958, 15.304, 9.508], [4.534, 10.891, 9.508], [4.534, 25.418, 9.508], [1.958, 10.899, 9.508], [1.958, 25.426, 9.508], [0.634, 8.724, 10.856], [0.658, 23.303, 10.827], [3.221, 13.08, 10.818], [3.21, 27.578, 10.819], [0.609, 13.952, 10.794], [0.648, 28.262, 10.695], [3.208, 7.907, 10.762], [3.223, 22.494, 10.749], [0.657, 3.618, 10.894], [0.653, 18.196, 10.923], [3.249, 3.598, 10.922], [3.235, 18.184, 10.917], [1.946, 1.381, 11.981], [1.949, 16.041, 12.284], [4.523, 5.704, 12.284], [4.51, 20.417, 12.152], [1.941, 6.454, 12.191], [1.887, 21.181, 12.238], [4.535, 0.69, 11.985], [4.493, 15.28, 12.555], [1.966, 10.897, 11.982], [2.006, 25.458, 12.118], [4.55, 10.938, 12.142], [4.51, 25.452, 12.072], [3.27, 8.817, 13.168], [3.272, 23.371, 13.184], [3.277, 13.201, 13.568], [3.173, 28.507, 13.578], [3.251, 3.152, 13.452], [3.236, 18.334, 13.418], [0.757, 13.01, 13.168], [0.649, 27.505, 13.187], [0.65, 8.093, 13.603], [0.669, 23.549, 13.604], [0.748, 3.309, 13.377], [0.666, 18.335, 13.42], [4.711, 30.38, 14.142], [4.527, 27.752, 15.355], [4.529, 25.127, 14.961], [4.547, 22.255, 15.136], [4.542, 19.626, 15.033], [4.518, 16.768, 14.482], [4.591, 14.323, 15.154], [4.489, 11.561, 14.769], [4.563, 9.149, 15.369], [4.618, 6.574, 15.064], [4.566, 33.062, 15.107], [7.239, 30.337, 14.959], [7.111, 27.717, 15.396], [7.11, 25.237, 14.668], [7.12, 22.475, 15.263], [7.118, 20.054, 14.281], [7.101, 17.193, 15.074], [7.144, 14.611, 15.001], [7.096, 11.813, 15.156], [7.124, 9.18, 15.302], [7.252, 6.461, 14.497], [7.142, 33.008, 15.231], [5.844, 31.643, 17.064], [5.826, 29.08, 17.112], [5.828, 26.313, 17.114], [5.83, 23.734, 17.076], [5.842, 21.005, 17.081], [5.834, 18.429, 17.076], [5.835, 15.812, 17.044], [5.852, 13.164, 17.094], [5.828, 10.578, 17.122], [5.856, 7.837, 17.131], [5.84, 5.276, 17.086], [3.283, 31.658, 17.065], [3.26, 29.097, 17.128], [3.251, 26.288, 17.086], [3.267, 23.723, 17.084], [3.257, 21.026, 17.061], [3.258, 18.435, 17.076], [3.271, 15.831, 17.057], [3.273, 13.151, 17.072], [3.264, 10.536, 17.142], [3.26, 7.835, 17.113], [3.264, 5.287, 17.086], [4.551, 30.33, 19.023], [4.551, 27.688, 19.023], [4.551, 25.047, 19.023], [4.551, 22.406, 19.023], [4.551, 19.765, 19.023], [4.551, 17.124, 19.023], [4.551, 14.482, 19.023], [4.551, 11.841, 19.023], [4.551, 9.2, 19.023], [4.551, 6.559, 19.023], [4.551, 32.971, 19.023], [7.128, 30.33, 19.023], [7.128, 27.688, 19.023], [7.128, 25.047, 19.023], [7.128, 22.406, 19.023], [7.128, 19.765, 19.023], [7.128, 17.124, 19.023], [7.128, 14.482, 19.023], [7.128, 11.841, 19.023], [7.128, 9.2, 19.023], [7.128, 6.559, 19.023], [7.128, 32.971, 19.023], [5.839, 31.65, 20.917], [5.839, 29.009, 20.917], [5.839, 26.368, 20.917], [5.839, 23.726, 20.917], [5.839, 21.085, 20.917], [5.839, 18.444, 20.917], [5.839, 15.803, 20.917], [5.839, 13.162, 20.917], [5.839, 10.52, 20.917], [5.839, 7.879, 20.917], [5.839, 5.238, 20.917], [3.263, 31.65, 20.917], [3.263, 29.009, 20.917], [3.263, 26.368, 20.917], [3.263, 23.726, 20.917], [3.263, 21.085, 20.917], [3.263, 18.444, 20.917], [3.263, 15.803, 20.917], [3.263, 13.162, 20.917], [3.263, 10.52, 20.917], [3.263, 7.879, 20.917], [3.263, 5.238, 20.917]]}, "notes_on_the_results": {"warnings": ["The ceramic itself would cleave for less than the work of adhesion, at 3.89 J/m².", "By PET-MAD's energies of known phases, these two would react, by 0.67 eV an atom. This is their contact before any new phase has grown."]}, "run_times": ["search of a film's placings with PET-MAD (172 atoms): 127 s on 16 vCPUs (Intel Xeon).", "r²SCAN+rVV10 relaxation of a slab, 6 runs (84 to 172 atoms): 79 to 1,633 s each on 16 vCPUs (AMD EPYC, Intel Xeon)."]}